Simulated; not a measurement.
{"formula": "CdInPuBr6", "space_group": "P-31c", "property": "band gap", "method": {"name": "HSE06, without phonons or spin–orbit coupling", "program": "dft", "known_error": "We have no test on such magnets, and in our tests on four magnetic dioxides of actinides HSE06 missed the measured gap by 0.3 eV on average."}, "notes": ["The least direct gap is taken within one spin.", "Spin–orbit coupling, which is left out, splits a partly filled f shell, and may change this gap markedly.", "The remaining notes are on the crystal's structure and ground state.", "A partly filled 5f shell has several states in r²SCAN, and a calculation can end in one that is up to 0.1 eV per atom above the lowest, with another gap and another ranking of the magnetic orders.", "r²SCAN puts the filled 5f levels of plutonium too high and the empty ones too low, so the real gap may be much wider than r²SCAN's, as it was by 1.5 to 2 eV in our tests of three dioxides.", "r²SCAN+rVV10 can choose the wrong magnetic order, or give one to a crystal that really has none."], "caution": "The crystal's structure or ground state is in some doubt; see the notes after the results.", "values": {"band_gap_eV": 2.6, "gap_type": "between opposite spins", "valence_top_at": "Γ", "conduction_bottom_at": "M", "least_direct_gap_eV": 2.67, "least_direct_gap_at": "Γ", "band_gap_with_spin_orbit_eV": null}, "structure": {"cell": {"a": 7.287, "c": 13.705}, "sites": [["Cd", "2c", "1/3", "2/3", 0.25], ["In", "2b", 0, 0, 0], ["Pu", "2d", "2/3", "1/3", 0.25], ["Br", "12i", 0.0106, 0.3718, 0.1314]], "relaxed_in": "r²SCAN+rVV10", "starting_structure": "a calculated one from the Alexandria database"}, "ground_state": {"method": "r²SCAN+rVV10", "program": "dft", "energy_above_hull_meV_per_atom": 51, "band_gap_eV": 1.06, "band_gap_with_spin_orbit_eV": 0.9, "magnetic_order": "ferromagnetic", "kind_of_order_is_decided_in_this_method": false}, "notes_on_the_results": {"notes": ["The valence top is in the minority spin, and the conduction bottom in the other.", "HSE06 with spin–orbit coupling isn't set up here for magnets. The change that the coupling makes in r²SCAN+rVV10 would leave a gap of 2.45 eV, but what it does to this partly filled shell there needn't hold in HSE06.", "The remaining notes are on the crystal's structure and ground state.", "The ground state's moments on plutonium are the spins alone, without the orbital moments that spin–orbit coupling brings. The real moments on plutonium, and their order, may be quite different, or they may vanish.", "The magnetic order is undecided, since the lowest states are too close to rank with confidence. The spins lie 7.3 Å or more apart and hardly couple, so they would be paramagnetic at all but the lowest temperatures.", "A distortion to a lower symmetry strains the crystal by up to 0.4% and shifts atoms by up to 0.03 Å, which is averaged out in the structure that is given."]}, "run_times": {"this_property": ["HSE06 single point with band energies (18 atoms, 12 k-points, bands at 4 k-points, spin-polarised): 10 min on 16 vCPUs (Intel Xeon).", "HSE06 single point with band energies (18 atoms, 12 k-points, bands at 4 k-points, spin-polarised): 8.0 min on 32 vCPUs (Intel Xeon).", "PBEsol+U single point, 2 runs (18 atoms, 4 k-points, spin-polarised): 36 to 53 s each on 4 vCPUs (Intel Xeon).", "PBEsol+U search for the lowest filling of the orbitals (18 atoms, 4 k-points, spin-polarised, light settings): 7.5 min on 4 vCPUs (Intel Xeon).", "Together these used 7.6 vCPU-hours."]}}